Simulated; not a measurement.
{"material": "amorphous SiO₂/largely crystalline HfO₂ with an oxide layer of 75% Ge and 25% Nb", "family": "dipole layers between amorphous silica and largely crystalline hafnia", "design": {"dopant": "Nb", "codopant": "Ge", "share": 75}, "added_cations_1e14_per_cm2": {"Ge": 5.44, "Nb": 1.81}, "method": "Learned potentials made this structure. NEP89 quenched the two films, and PET-MAD relaxed them, and then, with every mass set to 25 u, melted the middle of the stack at 5000 K, held it at 3200 K for 4.5 ps, cooled it to 1400 K in 9 ps and then to 100 K, and relaxed it. r²SCAN at 500 eV (PAW, Γ point, dipole correction) then relaxed it for up to 12 steps, towards 0.12 eV/Å. Atoms tagged 0 stayed where the potentials put them, and those tagged 2 moved as one body. The undoped stacks' and crystalline oxides' values were calculated beforehand in the DFT code, with the same PAW files. A threshold shift is the vacuum step of a blank, which is the same stack with a layer of HfO₂, less this stack's.", "check_against_measurements": "This method missed its check: for six elements, differences between mean shifts were 0.32 V off, where 0.25 was allowed and predicting no change gives 0.44. That supports a large change's direction, and not its size. The other quantities are unchecked. No measured shift was compared for Ge. No measured shift was compared for Nb.", "limits": "There is no silicon channel, gate metal or fixed charge, and the layer was put at the interface by hand. The potentials have no explicit long-range electrostatics. PET-MAD's energies favour large dipoles more than r²SCAN's do, so it probably exaggerates differences between layers. The slab's free faces can set its gap. The melt's height is fixed by an assumed volume for each oxide, which the added thickness mostly repeats.", "note": "This is one small glass. Its step scatters from glass to glass by 0.6 to 1.2 V, depending on the layer, so only the mean of many is a prediction. A state's shares are as the DFT code divides it among the atoms, and another division would give other shares.", "zero_of_the_shifts": "The blank only adds HfO₂ to HfO₂, which should shift nothing, yet its vacuum step lies 0.26 ± 0.05 V from that of the stack with no layer, for an unknown cause. So the zero of these shifts is unsure by about that much, and those from the blank were mostly more negative than the measured ones. This layer's mean shift is negative from the blank and positive from the stack with no layer, so the calculation doesn't show which way it moves a threshold.", "threshold_shift_of_all_cells_V": {"mean": -0.084, "standard_error": 0.078, "cells": 128, "mean_from_the_stack_with_no_layer": 0.18}, "r2SCAN": {"vacuum_step_hafnia_less_silica_eV": -1.963, "slab_gap_eV": 3.089, "highest_filled_state_shares": {"Si": 0.03, "O": 0.95, "Hf": 0.01, "Ge": 0.01, "Nb": 0.0}, "lowest_empty_state_shares": {"Si": 0.0, "O": 0.32, "Hf": 0.07, "Ge": 0.01, "Nb": 0.59}, "threshold_shift_V": 0.544, "largest_force_left_eV_per_angstrom": 0.085, "dopants": {"Ge": {"effective_coordination_number": 3.98, "oxygen_bond_angstrom": 1.762, "share_of_its_oxygens_on_Si": 0.37, "share_of_its_oxygens_on_Hf": 0.37}, "Nb": {"effective_coordination_number": 5.02, "oxygen_bond_angstrom": 1.931, "share_of_its_oxygens_on_Si": 0.1, "share_of_its_oxygens_on_Hf": 0.7}}, "Si_O_Si_bridges": 43, "oxygens_on_one_Si": 10, "O_O_bonds": 0}, "structure_from_the_learned_potentials": {"cell_angstrom": [10.5, 10.5, 29.0], "elements": "Si O O Si Si Si Si O O Si Si O Si O O O O O O Si O O Si O O O O Si O Si O Si O O O O O O Si O O O Si O Si O Si Si O Si O Si Si O O Si O O O O O O O Si O Si O O O O O O O O O Hf Hf Hf O O O Hf O Hf O Hf O Hf Hf Hf O O O Hf O O Hf Hf O O Hf Hf O O O Hf O O Hf O O Hf O O O O O Hf Hf O O Hf O O Hf O O Hf Hf O O O O O O O O O O O Hf O O O O O O O O O O O Ge O O O Ge O O Ge Ge O Ge O Nb Ge O O Nb", "tags": "0001100000110101011101100110010111110111010011111000110111100100101010101212122222122221221121121121212111221112112121221122122221112112112111221111111111111111111111111", "positions_angstrom": [[0.76, 0.581, 5.757], [4.452, 4.374, 7.923], [8.65, 3.185, 6.646], [3.7, 3.75, 12.205], [9.958, 5.3, 10.092], [4.683, 7.5, 6.456], [5.706, 1.906, 5.849], [0.191, 9.733, 6.464], [2.17, 0.05, 5.104], [8.631, 1.666, 6.057], [6.118, 6.981, 10.427], [4.539, 7.018, 10.152], [9.533, 9.768, 7.606], [5.978, 8.694, 16.574], [4.379, 6.017, 5.843], [0.638, 4.562, 10.916], [1.183, 1.844, 6.682], [1.732, 0.642, 10.724], [8.763, 5.45, 11.154], [4.377, 4.783, 15.006], [5.341, 3.475, 5.585], [5.64, 10.055, 9.151], [7.498, 4.645, 11.722], [3.704, 10.429, 7.359], [3.813, 7.754, 7.812], [8.153, 0.27, 16.034], [10.39, 6.846, 9.769], [9.352, 4.511, 7.25], [2.787, 3.875, 5.946], [7.913, 3.087, 14.229], [4.206, 8.718, 5.466], [1.102, 5.281, 12.296], [10.337, 10.073, 8.982], [9.353, 3.375, 15.08], [5.581, 10.329, 14.843], [6.85, 0.458, 11.307], [7.197, 1.58, 5.306], [4.268, 10.207, 11.367], [3.254, 4.321, 9.073], [6.301, 5.68, 11.382], [8.646, 0.603, 7.299], [3.848, 4.121, 10.587], [1.56, 3.396, 6.893], [2.054, 3.38, 8.439], [3.266, 7.22, 9.209], [2.412, 4.53, 12.757], [0.866, 7.766, 10.722], [3.306, 0.983, 10.969], [2.165, 8.216, 9.844], [7.62, 7.162, 7.605], [9.89, 1.242, 5.064], [4.726, 0.668, 8.389], [5.772, 9.897, 10.78], [3.552, 2.13, 12.096], [8.622, 8.436, 7.602], [0.23, 0.04, 10.489], [7.069, 6.839, 9.107], [3.913, 1.485, 9.527], [5.591, 5.054, 16.077], [9.582, 4.357, 8.846], [0.354, 4.46, 6.614], [0.177, 9.117, 11.296], [4.675, 0.869, 5.13], [4.265, 4.461, 6.298], [9.626, 1.137, 10.949], [3.661, 10.243, 5.734], [2.547, 5.789, 9.045], [8.454, 5.859, 7.021], [1.338, 6.855, 11.973], [5.608, 1.663, 7.466], [7.445, 3.179, 10.982], [6.298, 7.531, 6.718], [2.288, 1.491, 20.059], [6.528, 1.501, 23.934], [0.98, 4.557, 16.254], [5.09, 1.5, 22.408], [6.036, 1.475, 18.737], [10.345, 4.995, 22.404], [6.202, 10.249, 22.121], [8.973, 4.994, 23.872], [3.676, 6.755, 21.929], [10.34, 1.499, 22.405], [7.612, 8.365, 20.035], [5.088, 8.501, 22.414], [3.674, 10.253, 21.926], [7.675, 10.248, 23.506], [8.934, 3.24, 21.921], [3.503, 6.693, 19.837], [7.678, 6.748, 23.506], [7.679, 3.245, 23.504], [1.942, 6.801, 17.575], [1.495, 2.251, 14.114], [3.717, 8.505, 23.886], [0.772, 4.911, 18.318], [4.725, 6.708, 18.262], [8.928, 6.75, 21.922], [3.296, 10.206, 19.778], [8.561, 10.256, 19.856], [1.276, 8.5, 23.933], [10.011, 4.884, 20.279], [2.425, 6.75, 23.511], [8.64, 3.215, 19.836], [6.211, 3.248, 22.113], [10.16, 1.61, 20.325], [9.121, 6.102, 15.749], [3.442, 3.285, 19.788], [0.962, 3.247, 22.113], [6.534, 4.996, 23.934], [8.804, 1.976, 16.672], [7.46, 1.518, 20.244], [7.259, 6.708, 18.156], [2.427, 3.247, 23.507], [7.122, 2.633, 15.514], [10.095, 6.589, 18.484], [0.954, 6.749, 22.12], [4.819, 8.555, 20.212], [0.952, 10.251, 22.12], [8.574, 6.537, 19.786], [2.423, 10.251, 23.51], [8.969, 8.5, 23.877], [3.138, 8.738, 16.062], [6.133, 8.359, 18.591], [3.718, 1.5, 23.882], [3.683, 3.246, 21.925], [5.937, 5.078, 18.049], [6.203, 6.75, 22.123], [1.282, 4.997, 23.933], [10.339, 8.5, 22.406], [5.094, 4.997, 22.41], [9.927, 3.313, 18.24], [7.433, 4.825, 19.708], [7.014, 10.223, 18.507], [8.925, 10.25, 21.919], [4.75, 5.005, 20.261], [1.602, 10.283, 18.434], [6.529, 8.499, 23.936], [4.748, 1.425, 20.271], [9.484, 0.648, 18.278], [1.276, 1.503, 23.935], [4.88, 3.232, 18.37], [0.704, 8.372, 18.486], [1.986, 3.087, 18.257], [3.722, 4.998, 23.878], [8.968, 1.494, 23.879], [3.308, 0.868, 15.927], [0.495, 1.671, 16.665], [10.468, 5.148, 13.419], [3.461, 6.166, 14.938], [3.471, 3.663, 15.707], [7.578, 4.387, 13.326], [4.721, 4.224, 13.441], [8.247, 1.819, 13.269], [9.665, 7.777, 15.57], [0.847, 7.358, 14.975], [6.374, 8.429, 11.133], [8.258, 8.445, 14.699], [7.088, 9.565, 15.444], [10.053, 8.774, 16.922], [2.328, 8.356, 19.841], [8.076, 1.635, 11.558], [4.377, 9.972, 16.165], [2.249, 5.099, 19.717], [2.394, 7.182, 15.859], [4.521, 10.355, 18.055], [0.776, 1.52, 18.665], [10.237, 4.921, 15.102], [7.467, 2.768, 18.05], [10.109, 8.729, 20.136], [2.125, 2.321, 15.701]]}, "structure_after_r2SCAN": {"cell_angstrom": [10.5, 10.5, 29.0], "elements": "Si O O Si Si Si Si O O Si Si O Si O O O O O O Si O O Si O O O O Si O Si O Si O O O O O O Si O O O Si O Si O Si Si O Si O Si Si O O Si O O O O O O O Si O Si O O O O O O O O O Hf Hf Hf O O O Hf O Hf O Hf O Hf Hf Hf O O O Hf O O Hf Hf O O Hf Hf O O O Hf O O Hf O O Hf O O O O O Hf Hf O O Hf O O Hf O O Hf Hf O O O O O O O O O O O Hf O O O O O O O O O O O Ge O O O Ge O O Ge Ge O Ge O Nb Ge O O Nb", "tags": "0001100000110101011101100110010111110111010011111000110111100100101010101212122222122221221121121121212111221112112121221122122221112112112111221111111111111111111111111", "positions_angstrom": [[0.76, 0.581, 5.757], [4.452, 4.374, 7.923], [8.65, 3.185, 6.646], [3.708, 3.635, 12.148], [9.984, 5.258, 10.099], [4.683, 7.5, 6.456], [5.706, 1.906, 5.849], [0.191, 9.733, 6.464], [2.17, 0.05, 5.104], [8.631, 1.666, 6.057], [6.149, 6.926, 10.423], [4.574, 6.935, 10.127], [9.533, 9.768, 7.606], [5.913, 8.244, 16.462], [4.379, 6.017, 5.843], [0.683, 4.486, 10.862], [1.183, 1.844, 6.682], [1.732, 0.554, 10.709], [8.819, 5.376, 11.204], [4.366, 4.436, 14.941], [5.341, 3.475, 5.585], [5.626, 10.01, 9.102], [7.53, 4.567, 11.71], [3.704, 10.429, 7.359], [3.813, 7.754, 7.812], [8.013, -0.137, 15.85], [10.411, 6.802, 9.789], [9.352, 4.511, 7.25], [2.787, 3.875, 5.946], [7.858, 2.851, 14.143], [4.206, 8.718, 5.466], [1.114, 5.148, 12.275], [10.358, 9.994, 8.973], [9.297, 3.036, 15.012], [5.455, 9.857, 14.71], [6.809, 0.447, 11.201], [7.197, 1.58, 5.306], [4.266, 10.112, 11.328], [3.257, 4.305, 9.06], [6.353, 5.632, 11.385], [8.646, 0.603, 7.299], [3.863, 4.054, 10.558], [1.56, 3.396, 6.893], [2.054, 3.38, 8.439], [3.288, 7.189, 9.211], [2.439, 4.421, 12.735], [0.88, 7.695, 10.765], [3.299, 0.884, 10.948], [2.204, 8.152, 9.926], [7.62, 7.162, 7.605], [9.89, 1.242, 5.064], [4.726, 0.668, 8.389], [5.766, 9.835, 10.724], [3.532, 2.026, 12.073], [8.622, 8.436, 7.602], [0.234, -0.042, 10.476], [7.099, 6.804, 9.107], [3.907, 1.448, 9.534], [5.561, 4.63, 16.03], [9.582, 4.357, 8.846], [0.354, 4.46, 6.614], [0.175, 9.05, 11.309], [4.675, 0.869, 5.13], [4.265, 4.461, 6.298], [9.634, 1.077, 10.874], [3.661, 10.243, 5.734], [2.552, 5.77, 9.043], [8.454, 5.859, 7.021], [1.288, 6.747, 12.024], [5.608, 1.663, 7.466], [7.48, 3.139, 10.9], [6.298, 7.531, 6.718], [2.161, 1.028, 19.926], [6.384, 1.038, 23.798], [0.961, 4.126, 16.169], [4.946, 1.037, 22.272], [5.934, 1.009, 18.614], [10.201, 4.533, 22.268], [6.058, 9.786, 21.986], [8.828, 4.531, 23.736], [3.532, 6.293, 21.793], [10.196, 1.037, 22.27], [7.505, 7.899, 19.905], [4.943, 8.039, 22.278], [3.53, 9.79, 21.79], [7.531, 9.786, 23.37], [8.79, 2.777, 21.785], [3.376, 6.241, 19.687], [7.534, 6.285, 23.371], [7.534, 2.782, 23.368], [1.886, 6.351, 17.541], [1.387, 1.967, 13.985], [3.572, 8.042, 23.75], [0.672, 4.448, 18.233], [4.637, 6.247, 18.15], [8.784, 6.287, 21.786], [3.185, 9.756, 19.641], [8.45, 9.803, 19.712], [1.132, 8.038, 23.798], [9.891, 4.406, 20.148], [2.281, 6.287, 23.375], [8.533, 2.734, 19.697], [6.067, 2.785, 21.977], [10.044, 1.138, 20.183], [9.093, 5.685, 15.7], [3.332, 2.808, 19.657], [0.817, 2.785, 21.977], [6.389, 4.533, 23.798], [8.708, 1.546, 16.508], [7.338, 1.052, 20.125], [7.178, 6.231, 18.041], [2.283, 2.785, 23.372], [7.051, 2.301, 15.38], [10.019, 6.138, 18.397], [0.81, 6.287, 21.984], [4.701, 8.108, 20.062], [0.808, 9.788, 21.984], [8.467, 6.073, 19.655], [2.279, 9.788, 23.374], [8.824, 8.037, 23.741], [3.024, 8.34, 16.113], [6.044, 7.88, 18.458], [3.574, 1.038, 23.747], [3.539, 2.784, 21.789], [5.843, 4.605, 17.997], [6.059, 6.288, 21.987], [1.137, 4.534, 23.798], [10.195, 8.038, 22.27], [4.95, 4.534, 22.274], [9.835, 2.861, 18.111], [7.326, 4.35, 19.609], [6.907, 9.76, 18.383], [8.78, 9.788, 21.784], [4.639, 4.551, 20.121], [1.505, 9.824, 18.288], [6.384, 8.036, 23.801], [4.624, 0.959, 20.141], [9.364, 0.21, 18.123], [1.132, 1.04, 23.799], [4.78, 2.763, 18.26], [0.606, 7.923, 18.387], [1.9, 2.625, 18.123], [3.578, 4.536, 23.743], [8.824, 1.032, 23.743], [3.176, 0.461, 15.734], [0.411, 1.233, 16.517], [10.468, 4.846, 13.36], [3.463, 5.828, 14.938], [3.438, 3.264, 15.521], [7.573, 4.206, 13.3], [4.765, 4.04, 13.361], [8.233, 1.64, 13.147], [9.586, 7.364, 15.486], [0.796, 6.967, 14.95], [6.386, 8.386, 11.112], [8.184, 8.003, 14.584], [6.978, 9.108, 15.31], [9.91, 8.346, 16.86], [2.211, 7.91, 19.748], [8.077, 1.572, 11.437], [4.249, 9.587, 16.033], [2.145, 4.619, 19.618], [2.335, 6.778, 15.831], [4.404, 9.978, 17.904], [0.668, 1.056, 18.507], [10.226, 4.539, 15.022], [7.377, 2.283, 17.922], [9.998, 8.293, 20.013], [2.041, 1.966, 15.559]]}, "run_times": ["melt and quench of 2 cells with the learned potential PET-MAD, 64 runs (169 atoms): 3,325 to 6,371 s each on 4 vCPUs (AMD EPYC, Intel Xeon).", "r²SCAN relaxation, 128 runs (169 atoms): 109 to 1,990 s each on 16 vCPUs (AMD EPYC, Intel Xeon).", "HSE06 single point, 4 runs (169 atoms): 419 to 728 s each on 16 vCPUs (AMD EPYC, Intel Xeon)."]}